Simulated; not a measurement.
{"formula": "Sn6SiO8", "space_group": "P6_3mc", "property": "Seebeck coefficient against doping and temperature", "of": {"carriers": "holes"}, "method": {"name": "Boltzmann equation at a constant relaxation time, on r²SCAN's bands with spin–orbit coupling", "program": "The DFT code and BoltzTraP2 26.3.1", "known_error": "In our only tests with gaps over 1 eV in r²SCAN, on three oxides and TiCoSb, whose gaps reach 2.2 eV, it fell short of all 14 measured coefficients, typically by a third. Our checks add no k-points between the lines that a note describes, so a value can occasionally be off by several times what they show, above all where many bands cross near an edge, as in a supercell."}, "notes": ["Each mass is that of one parabolic band with as many holes and the same conductivity or Seebeck coefficient.", "The values without an axis are for grains of all orientations side by side.", "While one sign of carrier conducts, the coefficient depends on how the relaxation time changes with energy, and not on its length. The second set of values has scattering in proportion to the density of states, which in doped crystals missed measurements by more, nearly always falling short, and sometimes had the wrong sign.", "Doping only moves the Fermi level in the static crystal's bands, which is crude at 10²¹ per cm³. Phonon drag and polarons are left out, and whether the crystal can be so doped or so heated isn't calculated.", "The remaining notes are on the crystal's structure and ground state.", "The gap in r²SCAN is typically 20 to 30% too narrow, by our tests."], "caution": "Some of these results are doubtful; see the notes after them.", "structure": {"cell": {"a": 7.321, "c": 11.847}, "sites": [["Sn", "6c", 0.1723, 0.8277, 0], ["Sn", "6c", 0.4941, 0.5059, 0.2425], ["Si", "2b", "1/3", "2/3", 0.499], ["O", "2b", "1/3", "2/3", 0.3601], ["O", "2b", "1/3", "2/3", 0.9781], ["O", "6c", 0.1933, 0.8067, 0.1744], ["O", "6c", 0.4559, 0.5441, 0.546]], "relaxed_in": "r²SCAN", "starting_structure": "a measured one from the Crystallography Open Database"}, "values": {"net_doping_per_cm3": [1e+18, 1e+19, 1e+20, 1e+21], "seebeck_coefficient_microvolt_per_K": {"300 K": [736, 538, 339, 134], "600 K": [770, 571, 372, 169], "900 K": [795, 597, 398, 198]}, "seebeck_coefficient_with_scattering_by_density_of_states_microvolt_per_K": {"300 K": [732, 533, 334, 131], "600 K": [782, 583, 385, 187], "900 K": [820, 622, 423, 227]}, "seebeck_coefficient_by_axis_microvolt_per_K": {"a": {"300 K": [729, 530, 331, 124], "600 K": [761, 563, 364, 160], "900 K": [788, 589, 391, 190]}, "c": {"300 K": [null, null, null, null], "600 K": [783, 585, 386, 182], "900 K": [806, 608, 409, null]}}, "conductivity_over_relaxation_time_1e18_per_ohm_m_s": {"300 K": [0.0067, 0.067, 0.67, 6.0], "600 K": [0.0047, 0.047, 0.46, 4.1], "900 K": [0.0036, 0.036, 0.36, 3.3]}, "conductivity_over_relaxation_time_by_axis_1e18_per_ohm_m_s": {"a": {"300 K": [0.0067, 0.067, 0.66, 5.8], "600 K": [0.0043, 0.043, 0.43, 3.7], "900 K": [0.0032, 0.032, 0.32, 2.9]}, "c": {"300 K": [null, null, null, null], "600 K": [0.0053, 0.053, 0.53, 4.9], "900 K": [0.0044, 0.044, 0.43, null]}}, "fermi_level_below_the_valence_band_top_eV": {"300 K": [-0.17, -0.11, -0.05, 0.02], "600 K": [-0.39, -0.27, -0.15, -0.02], "900 K": [-0.61, -0.43, -0.25, -0.06]}, "conductivity_mass_in_electron_masses": {"300 K": [4.2, 4.2, 4.2, 4.7], "600 K": [6.0, 6.0, 6.1, 6.8], "900 K": [7.8, 7.8, 7.9, 8.7]}, "seebeck_mass_in_electron_masses": {"300 K": [6.6, 6.5, 6.4, 5.2], "600 K": [4.2, 4.2, 4.2, 3.6], "900 K": [3.5, 3.4, 3.4, 3.1]}, "highest_power_factor_over_relaxation_time_1e10_W_per_m_K2_s": {"300 K": 12, "600 K": 12, "900 K": 13}, "doping_at_that_power_factor_per_cm3": {"300 K": 5e+20, "600 K": 7e+20, "900 K": 1e+21}, "seebeck_coefficient_at_that_power_factor_microvolt_per_K": {"300 K": 190, "600 K": 197, "900 K": 198}, "gap_of_these_bands_eV": 2.07}, "ground_state": {"method": "r²SCAN", "program": "dft", "energy_above_hull_meV_per_atom": 45, "magnetic_order": "none"}, "notes_on_the_results": {"notes": ["The bands have a gap of 2.07 eV, against a gap of 2.09 eV without spin–orbit coupling.", "Within 0.3 eV of their top, the valence bands have maxima at Γ (one valley), at Γ (one valley, 0.02 eV lower), at L (3 valleys, 0.05 eV lower) and at A (one valley, shared by 3 bands of one spin, 0.14 eV lower). Valleys with a barrier of under 15 meV between them count as one. Where the coupling parts the spins, a valley that is named for a point may lie beside it. Where two bands cross, the interpolation can make the crossing look like a valley.", "The sums count the calculated bands' states within 1.2 eV of the band edges, with BoltzTraP2's limit on the Fermi function's argument (fd._FD_XMAX) set to 60. For the second set, our script finds the mean squared velocity at each energy in bins of 0.005 meV, on up to eight randomly shifted k-meshes.", "BoltzTraP2 interpolated the bands from 126 k-points that symmetry leaves distinct, and misses further points near the edges by about 2 meV. The crystal's lattice planes lie up to 11.8 Å apart, so each k-point near a band edge was put on a line of 16 across the zone, at right angles to those planes. As a check, the sums were repeated with lines of half as many, and with a Fourier series that is smoother from one line to the next, each time with other random shifts. That changes the given tables of Seebeck coefficients and conductivities by 5% or less, with a coefficient's size taken as at least 86 μV/K and at most 500. Any that it changes by over 5%, or doesn't give, is null, as is an axis's coefficient wherever its conductivity is. So is any mass or power factor that rests on one, or itself changes by over 10%, or whose best doping isn't settled.", "The highest power factor is sought among the dopings of 10¹⁷ to 10²¹ per cm³ that give the coefficient the carriers' own sign, and leave the Fermi level within 0.5 eV of the gap. At 900 K it is still rising at one of those limits."]}, "run_times": {"this_property": ["r²SCAN+SOC single point with band energies, 3 runs (30 atoms, 32 k-points): from 66 s (bands at 15 k-points) to 2.4 min (bands at 67 k-points) on 16 vCPUs, summing to 5.6 min.", "BoltzTraP2, band interpolation and Boltzmann transport, 3 runs (30 atoms, 24 bands): from 15 s (70 irreducible k-points) to 19 s (126 irreducible k-points) on 4 vCPUs (AMD EPYC), summing to 49 s.", "BoltzTraP2, band interpolation and search for valleys (30 atoms, 24 bands, 54 irreducible k-points): 2 s on 4 vCPUs (Intel Xeon).", "Together these used 92 vCPU-minutes."]}}